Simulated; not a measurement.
{"formula": "CuI", "space_group": "P-3m1", "property": "phonon spectrum", "method": {"name": "harmonic phonons by finite displacements in r²SCAN+rVV10", "program": "The DFT code for the forces and phonopy 4.13 for the interpolation, with our own scripts for the force constants and sums", "known_error": "In our tests of r²SCAN on insulators without moments, the highest optical frequency at Γ, without any longitudinal shift, was typically 1.3% from the measured one (91 crystals) and the entropy at 298 K 1.2% (62), with nine in ten within about 6 and 4%, but one soft polar mode was 30% too low."}, "notes": ["The force constants are from frozen waves at 8 distinct wavevectors, on a superlattice that is at least 14 Å across.", "The LO–TO splitting is from Born charges and ε∞ found by perturbation theory with r²SCAN.", "The optical frequencies at Γ are without the shift of the longitudinal modes.", "The sums over the modes are given whether or not the crystal survives to each temperature, and leave out anharmonicity and thermal expansion.", "An instability between the calculated wavevectors could be missed, as could a weak one to a uniform strain.", "The Debye temperature is that of a Debye spectrum with the same mean frequency, and can lie far from the usual one, which rests on the sound waves.", "The dispersion's lines are in the reciprocal axes of the conventional cell, and run from Γ up to the wave that doubles the primitive cell. A point with * is interpolated, which is least sure for the lowest branches, and can make a real mode imaginary. At ζ = 0 the longitudinal modes have their shift for that direction.", "The values leave out spin–orbit coupling.", "The remaining notes are on the crystal's structure and ground state.", "r²SCAN binds monovalent Cu in halides too weakly against divalent Cu and the metal, by 0.3 to 0.5 eV for each Cu atom in our tests against measurement. So it makes the real CuCl, CuBr and CuI unstable, and halides with less Cu too stable.", "r²SCAN+rVV10 puts Cu's and Ag's filled d levels too high, so such a compound's gap is typically 1 to 2 eV too narrow, and can close.", "With spin–orbit coupling a gap in r²SCAN+rVV10 is usually too narrow, so it needn't be nearer the real one than the gap without."], "values": {"has_imaginary_modes": false, "highest_frequency_cm-1": 177, "optical_frequencies_at_gamma_cm-1": [32, 32, 86, 86, 107, 117, 117, 157, 169], "highest_longitudinal_frequency_at_gamma_cm-1": 175, "frequencies_at_zone_boundary_cm-1": {"A": [16, 16, 30, 30, 36, 86, 86, 104, 116, 116, 154, 177], "M": [40, 46, 47, 66, 78, 96, 99, 124, 124, 133, 165, 167], "L": [43, 45, 45, 60, 79, 96, 100, 124, 127, 134, 164, 169]}, "dispersion_cm-1": {"(ζ, 0, 0)": {"ζ = 0": [0, 0, 0, 32, 32, 86, 107, 107, 117, 117, 157, 169], "ζ = 1/8*": [12, 18, 36, 36, 48, 88, 104, 108, 118, 119, 159, 168], "ζ = 1/4": [27, 31, 43, 60, 66, 93, 101, 111, 120, 126, 162, 167], "ζ = 3/8*": [38, 40, 47, 66, 75, 97, 98, 120, 123, 131, 164, 167], "ζ = 1/2": [40, 46, 47, 66, 78, 96, 99, 124, 124, 133, 165, 167]}, "(ζ, ζ, 0)": {"ζ = 0": [0, 0, 0, 32, 32, 86, 107, 107, 117, 117, 157, 169], "ζ = 1/6*": [31, 43, 49, 62, 66, 98, 99, 111, 124, 126, 163, 167], "ζ = 1/4": [45, 55, 58, 63, 77, 92, 108, 117, 127, 132, 165, 166], "ζ = 1/3*": [55, 55, 59, 64, 85, 85, 114, 122, 122, 135, 166, 166], "ζ = 1/2": [40, 46, 47, 66, 78, 96, 99, 124, 124, 133, 165, 167]}, "(0, 0, ζ)": {"ζ = 0": [0, 0, 0, 32, 32, 86, 86, 107, 117, 117, 157, 175], "ζ = 1/8*": [6, 6, 13, 32, 32, 86, 86, 107, 117, 117, 157, 176], "ζ = 1/4*": [11, 11, 25, 31, 31, 86, 86, 106, 117, 117, 156, 176], "ζ = 3/8*": [15, 15, 30, 30, 33, 86, 86, 105, 116, 116, 154, 177], "ζ = 1/2": [16, 16, 30, 30, 36, 86, 86, 104, 116, 116, 154, 177]}}, "density_of_states": {"bin_width_cm-1": 10, "percent_of_modes": [0, 1, 2, 6, 12, 9, 7, 5, 2, 10, 6, 6, 13, 4, 0, 2, 13, 2]}, "mean_frequency_cm-1": 96, "mean_frequency_by_element_cm-1": {"Cu": 97, "I": 94}, "debye_temperature_of_the_mean_frequency_K": 184, "widest_gap_cm-1": 19, "branch_groups": [{"branches": 10, "range_cm-1": [0, 135], "kinetic_energy_percent": {"I": 52, "Cu": 48}}, {"branches": 2, "range_cm-1": [154, 177], "kinetic_energy_percent": {"Cu": 58, "I": 42}}], "zero_point_energy_meV_per_atom": 17.8, "vibrational_free_energy_meV_per_atom": {"50 K": 16, "100 K": 7, "200 K": -25, "298 K": -68, "600 K": -247, "1000 K": -545}, "vibrational_entropy_J_per_K_mol_atoms": {"50 K": 9.9, "100 K": 22.3, "200 K": 38.0, "298 K": 47.6, "600 K": 64.8, "1000 K": 77.5}, "isochoric_heat_capacity_J_per_K_mol_atoms": {"50 K": 14.1, "100 K": 20.9, "200 K": 23.8, "298 K": 24.4, "600 K": 24.8, "1000 K": 24.9}, "isochoric_specific_heat_at_298_K_J_per_g_K": 0.256, "mean_on_site_force_constant_N_per_m": {"Cu": 43, "I": 82}, "rms_displacement_along_one_axis_at_298_K_Å": {"Cu": 0.167, "I": 0.135}, "rms_displacement_along_one_axis_at_0_K_Å": {"Cu": 0.059, "I": 0.044}, "rms_displacement_by_axis_at_298_K_Å": {"Cu": {"c": 0.16, "perpendicular to c": 0.17}, "I": {"c": 0.143, "perpendicular to c": 0.131}}}, "measured": ["Measured on CuI (F-43m): Debye temperature 165 K (from elastic constants, from the elastic constants measured by Hanson et al.).", "Measured on CuI (zincblende, F-43m): Debye temperature 181 K.", "Measured on CuI (F-43m): heat capacity 54.1 J/(mol K) (298 K).", "Measured on CuI (F-43m): heat capacity 54.8 J/(mol K).", "Measured on CuI (sphalerite, F-43m): heat capacity 52.6 J/(mol K), or 26.3 J/(K·mol of atoms).", "Measured on CuI (zinc blende (gamma), F-43m): highest zone-centre phonon 133.3 cm⁻¹ (single crystal, 10 K, first-order Raman scattering).", "Measured on CuI (F-43m): highest zone-centre phonon 133 cm⁻¹ (single crystal, 80 K, Raman).", "Measured on CuI (marshite, F-43m): standard entropy 96.6 J/(mol K) (298 K).", "Measured on CuI (F-43m): standard entropy 96.7 J/(mol K) (298 K).", "Measured on CuI (cubic, F-43m): standard entropy 97 J/(mol K).", "Measured on CuI (zinc blende, F-43m): zone-centre LO phonon 147 cm⁻¹ (190 K, Raman).", "Measured on CuI (zincblende, F-43m): zone-centre LO phonon 151 cm⁻¹ (40 K)."], "structure": {"cell": {"a": 4.095, "c": 7.211}, "sites": [["Cu", "2d", "1/3", "2/3", 0.0927], ["I", "2d", "1/3", "2/3", 0.7356]], "relaxed_in": "r²SCAN+rVV10", "starting_structure": "a calculated one from the Open Quantum Materials Database"}, "ground_state": {"method": "r²SCAN+rVV10", "program": "dft", "energy_above_hull_meV_per_atom": 13, "magnetic_order": "none"}, "notes_on_the_results": {"notes": ["The zone's boundary is listed only where a wave doubles the cell. The softest mode there has 65% of its kinetic energy on I and 35% on Cu, and moves the atoms mostly perpendicular to c."]}, "run_times": {"this_property": ["r²SCAN+rVV10 single point, 5 runs (4 atoms, 288 k-points): 7 to 15 s each on 4 vCPUs (AMD EPYC), summing to 57 s.", "r²SCAN+rVV10 single point, 24 runs: from 8 s (8 atoms, 144 k-points) to 26 s (16 atoms, 72 k-points) on 16 vCPUs, summing to 6.3 min.", "r²SCAN DFPT permittivity and Born charges with their ground state (4 atoms, 196 k-points, further k-points of its own for the field's response): 31 s on 4 vCPUs (AMD EPYC).", "phonopy, phonon spectrum and thermal properties from given force constants (4 atoms): 2 s on 4 vCPUs (AMD EPYC).", "phonopy, phonon density of states from given force constants (4 atoms): 2 s on 4 vCPUs (Intel Xeon).", "phonopy, phonon dispersion from given force constants (4 atoms): 2 s on 4 vCPUs (Intel Xeon).", "Together these used 1.8 vCPU-hours."]}}